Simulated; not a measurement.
{"step": "CH2N* → CH2* + N*", "face": "IrSi(011)", "about": "Part of a network of reactions for the thermal atomic layer deposition of IrSi on itself. The slab was cut from the crystal at rev-vdW-DF2's lattice (a = 5.556, b = 3.295, c = 6.265 Å), and is 7.4 Å thick, with its lowest 50% of atoms held and Si outermost. In rev-vdW-DF2 it had the lowest surface energy, by only 1 to 3%, of 38 endings of 9 low-index faces that aren't polar, each in its smallest cell, at chemical potentials midway between those of the film's equilibria with its two neighbouring solids. In rev-vdW-DF2's tests of this slab with Cl, CO and an adatom, a finer k-mesh than the energies' moved an energy of adsorption by up to 0.03 eV (1.6%), and more held layers by 0.07 eV (4.1%), where the percentages are of those energies' mean size.", "method": "Plane-wave PAW DFT in our DFT code. rev-vdW-DF2 made the structures and vibrations, from starts that learned potentials proposed, and r²SCAN+rVV10, optB88-vdW and RPBE are single points on those structures. optB88-vdW is close kin to rev-vdW-DF2, so their agreement shows little, and RPBE has no dispersion, so it binds large fragments too weakly. A star marks what is adsorbed. Each fragment is alone in its cell on a clean face, where a film that grows is crowded and rough. Energies are electronic, with no zero-point energy unless they say so. The slab is Ir48Si48, with its lowest 48 atoms held, in a cell of 1.57 nm² by 22.5 Å, with a dipole correction. Its k-mesh is 2×2 shifted for structures and 2×2 shifted for energies, which are extrapolated from a Gaussian smearing of 0.2 eV. Each energy had a search for lower electronic states. rev-vdW-DF2's also tested for a magnet, and the other methods have spin only where it found one. Wavenumbers are with the slab held still, so by the reduced mass the stretch of a bond to one of its atoms is too low, by up to about half where that atom is much the lighter. Reactants and products are each at their lowest found, and apart, from runs that aren't among those timed here. Atoms count as bonded within 1.22 times the sum of their covalent radii plus 0.1 Å, and hollows of different stacking aren't told apart.", "search": "The learned potential PET-MAD began 18 scans and 40 guesses with the bonds half made, and refined the lowest, which it also tried at 24 other places. Another learned potential climbed from 32 copies of the lowest tops. DFT tried 2 of the lowest paths, and a lower one may exist. Moves between sites and conformers are taken to be faster than the step. One calculator jumped between all these structures, which is the likely cause of any warning on its trajectory's energy.", "known_errors": ["Against 15 barriers of small molecules on Ru, Rh, Ir and NiAl, derived from measurements (three are those of functionals that match molecular beams, one of them RPBE), the mean absolute error was 0.41 eV (46% of the mean size) in rev-vdW-DF2, 0.50 (55%) in r²SCAN+rVV10, 0.35 (39%) in optB88-vdW and 0.16 (18%) in RPBE. On average rev-vdW-DF2 put the 7 from the gas 0.56 eV (77%) too low, the 5 splittings on the surface 0.29 eV (31%) too low and the 3 recombinations 0.28 eV (22%) too high. In rev-vdW-DF2, 29 differences between them of over 0.2 eV (0.87 on average) were 58% off, and 86% had the right sign. So rev-vdW-DF2 missed our pass mark (0.2 eV and 25%, with differences under 50% off and 85% right in sign). RPBE met it. Trends between faces are barely tested. No measured case had a halogen, a precursor or a large ligand, or was on Mo or a silicide.", "A random 162 steps were searched again on PET-MAD alone, about three times as hard and from another seed. In rev-vdW-DF2 its top was over 0.1 eV lower (about 14% of a typical barrier) in 24, and that much higher in 11. Only 10 of the lower ones were converged saddles that lead to the products, and those were at most 0.5 eV lower.", "As a test of the program alone, VASP made r²SCAN+rVV10 single points on the same structures for 1099 steps of smaller fragments without spin. Its barriers differed from our DFT code's by a mean 0.004 eV (0.6% of their mean size), and by at most 0.03."], "outcome": "The top is a saddle that was converged on DFT's forces, with a negative curvature along its mode. DFT relaxations from its two sides gave the structures before and after it. Those could stop at 0.05 eV/Å, so either may be a shelf and no true minimum.", "top_above_the_reactants_eV": {"rev-vdW-DF2": 1.86, "r²SCAN+rVV10": 1.91, "optB88-vdW": 1.97, "RPBE": 2.18, "range": "0.32 eV, 16% of their mean size (0.11 eV without RPBE)"}, "reaction_energy_eV": {"rev-vdW-DF2": 0.74, "r²SCAN+rVV10": 0.67, "optB88-vdW": 0.87, "RPBE": 1.09, "range": "0.42 eV, 50% of their mean size (0.20 eV without RPBE)", "signs": "agree"}, "rates": {"about": "By transition-state theory, at kT/h over the highest in free energy of the top and the two sides, with no tunnelling, diffusion or count of equivalent paths. Where two fragments meet, a constant is per site, and is to be multiplied by both coverages. The adsorbate's atoms vibrate harmonically on a rigid slab, with imaginary modes and those under 50 cm⁻¹ raised to that, which understates the entropy of what is loosely bound.", "°C": [200, 300, 400], "forward": {"rev-vdW-DF2_zero_point_change_to_the_top_eV": -0.05, "rev-vdW-DF2_prefactor_over_the_top_at_300_°C_per_s": "3.8e+11", "log10_rate_constant_per_s": {"rev-vdW-DF2": [-7.7, -4.4, -2.0], "r²SCAN+rVV10": [-8.3, -4.8, -2.4], "optB88-vdW": [-8.9, -5.4, -2.8], "RPBE": [-11.2, -7.2, -4.4], "range": [3.5, 2.8, 2.4], "range_without_RPBE": [1.2, 1.0, 0.8]}}, "backward": {"rev-vdW-DF2_zero_point_change_to_the_top_eV": -0.04, "rev-vdW-DF2_prefactor_over_the_top_at_300_°C_per_s": "1.0e+13", "log10_rate_constant_per_s": {"rev-vdW-DF2": [1.5, 3.5, 5.0], "r²SCAN+rVV10": [0.1, 2.4, 4.0], "optB88-vdW": [1.6, 3.6, 5.1], "RPBE": [1.7, 3.7, 5.1], "range": [1.6, 1.3, 1.1], "range_without_RPBE": [1.5, 1.2, 1.1]}}}, "in_rev-vdW-DF2": {"apart": {"CH2N*": "N to 1 Si", "CH2*": "C to 1 Ir and 1 Si", "N*": "N to 2 Ir and 1 Si"}, "along_the_path": {"before": {"eV_against_the_top_on_the_structures_mesh": -1.57, "parting_C1–N4_Å": 1.38, "bonded": "C to 1 Ir; N to 1 Ir and 1 Si"}, "top": {"eV_against_the_top_on_the_structures_mesh": 0.0, "parting_C1–N4_Å": 1.89, "bonded": "C to 1 Ir and 1 Si; N to 2 Ir and 1 Si"}, "after": {"eV_against_the_top_on_the_structures_mesh": -0.95, "parting_C1–N4_Å": 2.86, "bonded": "C to 1 Ir and 1 Si; N to 2 Ir and 1 Si"}}, "at_the_top": {"bonds_to_the_slab_Å": {"C1–Si(s)": [1.99], "C1–Ir(s)": [2.24], "N4–Si(s)": [1.77], "N4–Ir(s)": [2.11, 2.28]}, "own_bonds_Å": {"C1–H2": 1.09, "C1–H3": 1.1}, "bader_charge_e": -1.58, "bader_charges_e": {"C1": -0.54, "H2": 0.08, "H3": 0.09, "N4": -1.21}, "work_function_eV": {"clean": 4.95, "with_it": 4.82}, "d_band_centre_of_the_bonded_atoms_when_clean_eV": -2.11, "largest_move_of_a_slab_atom_Å": 0.39, "wavenumbers_cm-1": "528i 223 283 405 480 598 684 907 953 1298 2983 3094", "structure_Å": "C1 0.00 0.00 1.27; H2 -0.90 0.44 1.71; H3 0.76 -0.28 2.00; N4 1.15 1.43 0.81; Ir(s) 0.21 0.57 -0.88; Si(s) -0.04 -1.64 0.14; Ir(s) 1.71 3.15 -0.58; Si(s) 2.68 0.73 0.25"}}, "run_times": ["a search for a fragment's poses with the learned potential PET-MAD (100 atoms): 205 s on 16 vCPUs (AMD EPYC).", "a search for a step's saddles with the learned potential PET-MAD (100 atoms): 1,346 s on 16 vCPUs (Intel Xeon).", "rev-vdW-DF2 search for a saddle and its ends in our DFT code, with the learned potential PET-MAD choosing the steps (100 atoms): 887 s on 16 vCPUs (Intel Xeon).", "rev-vdW-DF2 relaxation of a slab in our DFT code (96 atoms): 55 s on 16 vCPUs (AMD EPYC).", "rev-vdW-DF2 single point on a slab in our DFT code, with a search for lower electronic states, 3 runs (96 to 100 atoms): 24 to 893 s each on 16 vCPUs (AMD EPYC, Intel Xeon).", "r²SCAN+rVV10 single point on a slab in our DFT code, with a search for lower electronic states, 2 runs (96 to 100 atoms): 126 to 182 s each on 16 vCPUs (AMD EPYC).", "optB88-vdW single point on a slab in our DFT code, with a search for lower electronic states, 2 runs (96 to 100 atoms): 24 to 40 s each on 16 vCPUs (AMD EPYC).", "RPBE single point on a slab in our DFT code, with a search for lower electronic states, 2 runs (96 to 100 atoms): 22 to 38 s each on 16 vCPUs (AMD EPYC, Intel Xeon).", "searches for saddles and their ends with a learned potential, and not DFT (100 atoms): 6 s on one shared H100.", "rev-vdW-DF2 force constants of an adsorbate by finite differences in our DFT code (100 atoms): 573 s on 16 vCPUs (Intel Xeon)."]}